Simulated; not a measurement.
{"formula": "LiAlBr4", "space_group": "P-42c", "property": "band gap", "method": {"name": "HSE06, without phonons or spin–orbit coupling, but for the values that name the coupling", "program": "dft"}, "values": {"band_gap_eV": 5.62, "gap_type": "indirect", "valence_top_at": "M", "conduction_bottom_at": "Γ", "least_direct_gap_eV": 5.85, "least_direct_gap_at": "Γ", "band_gap_with_spin_orbit_eV": 5.58}, "structure": {"cell": {"a": 5.775, "c": 10.724}, "sites": [["Li", "2e", 0, 0, 0], ["Al", "2b", 0.5, 0, 0.25], ["Br", "8n", 0.2413, 0.2736, 0.6282]], "relaxed_in": "r²SCAN+rVV10", "starting_structure": "a calculated one, made by putting other elements into a structure from the Materials Project or the Crystallography Open Database and relaxing it with the learned potential PET-OMat"}, "ground_state": {"method": "r²SCAN+rVV10", "program": "dft", "energy_above_hull_meV_per_atom": 7, "band_gap_eV": 4.97, "magnetic_order": "none"}, "notes_on_the_results": {"notes": ["The gap with spin–orbit coupling is HSE06's, less the 0.04 eV that the coupling takes from the gap in r²SCAN on this structure.", "The remaining notes are on the crystal's structure and ground state.", "The crystal lies 7 meV per atom above another structure of this formula, one built by analogy with a form of LiGaBr₄, in space group P2_1/c."], "on_the_method": {"known_error": "In our tests on ten ionic halides to which it gave 4 to 6 eV, HSE06 was 1.1 to 2.6 eV narrower than the measured band gap."}}, "run_times": {"this_property": ["HSE06 single point with band energies (12 atoms, 18 k-points, bands at 4 k-points): 7 s on 16 vCPUs (AMD EPYC).", "r²SCAN single point, 2 runs (12 atoms): 11 s (36 k-points) and 20 s (128 k-points) on 4 vCPUs (Intel Xeon).", "r²SCAN single point with band energies, 2 runs (12 atoms, 36 k-points): 16 s (bands at 12 k-points) and 26 s (bands at 42 k-points) on 4 vCPUs (Intel Xeon).", "r²SCAN+SOC single point with band energies (12 atoms, 36 k-points, with a search for the band edges over many further k-points): 22 s on 16 vCPUs (AMD EPYC).", "Together these used 13 vCPU-minutes.", "Of these, the runs added for a study of the band edges with spin–orbit coupling (methods run: r²SCAN, r²SCAN+SOC) used 11 vCPU-minutes.", "A calculation may also rest on runs that weren't added for it."]}}